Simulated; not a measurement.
{"what": "The least recoil energy that knocks RuO off a surface, as in sputtering and in the ion step of plasma atomic layer etching", "surface": "bare Ru(0001), then modified (added O: 4 in the cell, or 5.3 per nm²)", "kick": "It's given to the group RuO, led by its Ru, with ligands that it shared with its neighbours, along the outward normal. All its atoms get the same velocity, whereas a real collision usually hits one. Of a recoil of the Ru alone, only 86% would be the motion of the group as a whole, so its threshold could be quite different.", "series": "Other records change the material, its ending, the modifier, its coverage, the kicked atoms or the angle.", "method": "Born–Oppenheimer molecular dynamics in plane-wave PAW DFT, with r²SCAN in VASP, a cutoff of 400 eV and no dipole correction. It has a shifted 2×2 mesh, Gaussian smearing of 0.2 eV, whose free energy it follows, and the PAW files O and Ru.", "search": "The kicked atoms are given one common velocity, and the rest start still, at 0 K. Velocity Verlet moves them on VASP's forces, with no thermostat and a time step that keeps each move under about 0.1 Å. As bonds stretch, the electrons are solved again from spin-polarised starts, and a lower state is taken. A trial near the threshold then goes back to about where that state became the lower. The energy that it still gains is added to the outward motion of the kicked atoms and their ligands. A trial ends once the leading atom has turned back, or has come clear, with whatever it carries, by 2.5 Å more than the covalent radii's sum and at least 4 Å, or by 0.8 Å less once it's over the whole slab and pulled by under 0.2 eV/Å. One that does neither in 1.6 ps or 700 steps, or that nears the slab's next image, counts as not leaving. One that is clear counts as leaving if it has energy to spare. That is its kinetic energy along the normal, less the binding that remains and the numerical drift of the total energy, of which a hot molecule, or one with atoms that weren't kicked, is charged only its rise's share. The binding comes from the slab and the fragment calculated apart, each neutral and as it stands. Kicks are tried until one that takes it off and one that doesn't lie within 6%. That assumes that a stronger kick never does less, which can fail where the atom runs into others or can take them with it. Where that seemed likely, a weaker kick was tried too.", "limits": "This is one site and one direction, and counts only the first flight. What leaves is taken to be neutral, and the electrons stay in their lowest state that was found. Their total spin is free to change, which a real flight may be too quick for, and would then cost more. There are no vibrations, which would spread the threshold, and no spin–orbit coupling, which would lower it for a heavy open-shell atom. It isn't the ion energy at which sputtering begins, since an ion passes on only part of its energy, and that has to be turned outwards.", "check_against_measurements": "Three thresholds in r²SCAN were checked against electron-beam damage. A threshold's largest part is the energy to free an atom, which was checked by 24 elements' cohesive energies, without zero-point or spin–orbit terms. In r²SCAN those are a mean of 0.36 eV (6%) off, and the differences between elements 0.51 eV (25%), of which 94% have the right sign. The three thresholds meet the marks that were set beforehand, but those differences miss theirs, of 20%, so a comparison between elemental solids is rough. Ru's own cohesive energy is 6.36 eV, 5.7% under the measured one (Kittel, 2005). Its bonds to other elements weren't checked.", "slab": "Ru₆₀O₄, over 76 Å². The slab was cut from the bulk crystal, with 5 atomic layers. The lowest 2 are held at the bulk's places. The modified layer is the lowest, in r²SCAN+rVV10 in our DFT code, of those that learned potentials proposed after 8,765 trial structures. A plasma leaves a layer that is less ordered, and often thicker. Its lattice is r²SCAN+rVV10's, from our DFT code. Its free atoms were relaxed in r²SCAN in VASP, to a largest force of 0.04 eV/Å.", "threshold_in_r²SCAN": {"eV": 12.6, "between_eV": [12.45, 12.82], "found": "as the middle of those two kicks, to within 1.5%", "the_Ru_leaves_just_above_it_as": "RuO", "ratio_to_the_frozen_removal_energy": 1.29}, "the_kicked_atoms": {"about": "In r²SCAN, before the kick. Bonds are judged by distance, up to 1.25 times the covalent radii's sum, but none is counted between a compound's cations, and only one for an H on a non-metal. Bader's charges scatter by about 0.1 e between like atoms.", "kicked_mass_Da": 117.1, "depth_of_the_Ru_under_the_highest_atom_Å": 1.21, "bonds_to_the_rest_Å": {"Ru–Ru": [2.58, 2.61, 2.64, 2.65, 2.69, 2.72, 2.75, 2.82, 2.87], "Ru–O": [2.04], "O–Ru": [1.97, 2.03]}, "bonds_within_the_group_Å": {"Ru–O": [2.02]}, "in_the_way": "Going straight, a kicked Ru would pass 1.72 Å from O 63. They're 2.04 Å apart at rest, and their covalent radii sum to 2.12. So it probably has to squeeze past, and the threshold may not be a measure of its bonds alone.", "Bader_charges_e": {"the_kicked_Ru": 0.44, "the_whole_group": -0.36, "mean_of_the_atoms_that_hold_it": {"O": -0.84, "Ru": 0.17}}}, "frozen_removal_energy": {"about": "The energy to take the kicked atoms far away with every atom frozen, theirs and the slab's, as single points on the r²SCAN structure. The slab and the free atoms are each neutral, and each the lowest that a few starting spins led to. The other methods start from r²SCAN's electronic states, and only rVV10 has long-range dispersion. Nothing relaxes, so it's more than a desorption energy.", "eV": {"r²SCAN": 9.8, "r²SCAN+rVV10": 10.34, "PBEsol": 11.21, "RPBE": 8.31}, "the_methods": "agree that it costs energy", "spread_eV": 2.9, "spread_%_of_r²SCAN's": 29.6, "moments_in_r²SCAN_μB": {"free RuO": 4, "the slab that is left": 0.18}}, "trials_in_r²SCAN": [{"kick_eV": 10.47, "outcome": "RuO comes clear, but would fall back", "after_fs": 299, "steps_calculated": 104, "highest_rise_of_the_group's_centre_Å": 4.31, "kinetic_energy_along_the_normal_eV": 0.1, "binding_that_remains_eV": 0.14, "spare_eV": -0.03, "gained_by_changes_of_spin_state_eV": 0.03, "drift_of_the_total_energy_%_of_the_kick": -0.2}, {"kick_eV": 11.05, "outcome": "the Ru turned back", "after_fs": 351, "steps_calculated": 122, "highest_rise_of_the_group's_centre_Å": 4.0, "gained_by_changes_of_spin_state_eV": 0.02, "drift_of_the_total_energy_%_of_the_kick": 1.9}, {"kick_eV": 12.45, "outcome": "Ru comes clear, but would fall back", "kicked_atoms_that_the_Ru_left_behind": ["O"], "after_fs": 248, "steps_calculated": 91, "highest_rise_of_the_group's_centre_Å": 4.51, "kinetic_energy_along_the_normal_eV": 0.13, "binding_that_remains_eV": 0.24, "spare_eV": -0.2, "gained_by_changes_of_spin_state_eV": 0.03, "drift_of_the_total_energy_%_of_the_kick": 0.7}, {"kick_eV": 12.82, "outcome": "RuO leaves", "after_fs": 172, "steps_calculated": 70, "highest_rise_of_the_group's_centre_Å": 4.62, "kinetic_energy_along_the_normal_eV": 1.96, "binding_that_remains_eV": 0.07, "spare_eV": 1.89, "gained_by_changes_of_spin_state_eV": 0.04, "drift_of_the_total_energy_%_of_the_kick": 0.0}, {"kick_eV": 13.21, "outcome": "RuO leaves", "after_fs": 166, "steps_calculated": 67, "highest_rise_of_the_group's_centre_Å": 4.82, "kinetic_energy_along_the_normal_eV": 2.8, "binding_that_remains_eV": 0.03, "spare_eV": 2.77, "gained_by_changes_of_spin_state_eV": 0.04, "drift_of_the_total_energy_%_of_the_kick": 0.0}, {"kick_eV": 14.02, "outcome": "RuO leaves", "after_fs": 150, "steps_calculated": 60, "highest_rise_of_the_group's_centre_Å": 4.87, "kinetic_energy_along_the_normal_eV": 4.1, "binding_that_remains_eV": 0.08, "spare_eV": 3.98, "gained_by_changes_of_spin_state_eV": 0.04, "drift_of_the_total_energy_%_of_the_kick": 0.3}], "the_slowest_flight_that_left": {"about": "In r²SCAN, after the kick of 12.82 eV. The rise, the kinetic energy and the pull are along the normal, for the centre of mass of the kicked atoms with any ligands that hung on them, less any that have broken away. Their moment is that within the PAW spheres, which hold only part of it.", "columns": ["fs", "rise_Å", "kinetic_energy_eV", "the_cell's_potential_energy_eV", "pull_back_eV_per_Å", "moment_μB"], "rows": [[13.01, 0.58, 10.49, 2.04, 5.74, 0.0], [25.73, 1.07, 8.41, 3.28, 3.0, 1.88], [39.27, 1.56, 7.19, 4.83, 2.48, 1.86], [54.36, 2.05, 5.82, 6.06, 3.06, 3.09], [70.81, 2.53, 4.4, 7.1, 2.62, 3.24], [91.56, 3.05, 3.38, 7.81, 1.58, 3.18], [112.56, 3.51, 2.57, 8.92, 1.76, 3.46], [139.44, 4.03, 2.03, 8.73, 0.19, 3.22], [165.58, 4.5, 1.97, 9.33, 0.14, 3.38]], "hardest_pull_eV_per_Å": 5.81, "at_a_rise_of_Å": 0.49, "as_RuO_comes_clear": {"angle_from_the_normal_deg": 14, "kinetic_energy_of_its_sideways_motion_eV": 0.12, "kinetic_energy_of_its_rotation_and_vibration_eV": 1.11, "kinetic_energy_of_the_slab_eV": 0.58, "largest_move_of_an_atom_of_the_slab_Å": 0.21}}, "tests_of_the_method": {"The frozen removal energy in r²SCAN on a shifted 4×4 mesh": {"eV": 9.86, "difference_eV": 0.05, "difference_%": 0.6}}, "structure": {"about": "In Å, with atoms counted from 0.", "cell": [[9.343, 0.0, 0.0], [-4.671, 8.091, 0.0], [0.0, 0.0, 23.7]], "symbols": ["Ru", "Ru", "Ru", "Ru", "Ru", "Ru", "Ru", "Ru", "Ru", "Ru", "Ru", "Ru", "Ru", "Ru", "Ru", "Ru", "Ru", "Ru", "Ru", "Ru", "Ru", "Ru", "Ru", "Ru", "Ru", "Ru", "Ru", "Ru", "Ru", "Ru", "Ru", "Ru", "Ru", "Ru", "Ru", "Ru", "Ru", "Ru", "Ru", "Ru", "Ru", "Ru", "Ru", "Ru", "Ru", "Ru", "Ru", "Ru", "Ru", "Ru", "Ru", "Ru", "Ru", "Ru", "Ru", "Ru", "Ru", "Ru", "Ru", "Ru", "O", "O", "O", "O"], "positions": [[-1.557, 5.394, 2.0], [3.114, 0.0, 2.0], [0.779, 1.348, 2.0], [0.779, 4.045, 2.0], [0.779, 6.742, 2.0], [3.114, 2.697, 2.0], [3.114, 5.394, 2.0], [7.786, 0.0, 2.0], [5.45, 1.348, 2.0], [5.45, 4.045, 2.0], [-3.893, 6.742, 2.0], [-1.557, 2.697, 2.0], [-0.779, 4.045, 4.126], [-0.779, 6.742, 4.126], [1.557, 0.0, 4.126], [1.557, 2.697, 4.126], [1.557, 5.394, 4.126], [3.893, 1.348, 4.126], [3.893, 4.045, 4.126], [3.893, 6.742, 4.126], [6.228, 0.0, 4.126], [6.228, 2.697, 4.126], [-3.114, 5.394, 4.126], [-0.779, 1.348, 4.126], [-1.558, 5.388, 6.222], [3.112, -0.008, 6.256], [0.775, 1.34, 6.252], [0.778, 4.032, 6.263], [0.776, 6.735, 6.227], [3.116, 2.688, 6.229], [3.113, 5.384, 6.258], [7.78, -0.005, 6.222], [5.442, 1.339, 6.262], [5.45, 4.04, 6.251], [-3.899, 6.736, 6.264], [-1.563, 2.691, 6.26], [-0.761, 4.022, 8.417], [-0.765, 6.773, 8.432], [1.578, -0.001, 8.382], [1.546, 2.704, 8.428], [1.562, 5.404, 8.358], [3.905, 1.328, 8.394], [3.898, 4.062, 8.43], [3.906, 6.719, 8.419], [6.203, 0.001, 8.426], [6.23, 2.688, 8.384], [-3.128, 5.4, 8.41], [-0.769, 1.371, 8.417], [-1.559, 5.407, 10.409], [3.168, -0.046, 10.588], [0.696, 1.417, 10.514], [0.738, 3.957, 10.52], [0.748, 6.787, 10.512], [3.108, 2.706, 10.481], [3.215, 5.379, 10.516], [7.768, 0.011, 10.413], [5.451, 1.279, 10.576], [5.425, 4.148, 10.508], [-3.954, 6.653, 10.515], [-1.445, 2.705, 10.516], [1.573, 5.388, 11.663], [6.298, 2.783, 11.67], [3.839, 1.436, 11.793], [1.45, -0.016, 11.679]], "held_atoms": [0, 1, 2, 3, 4, 5, 6, 7, 8, 9, 10, 11, 12, 13, 14, 15, 16, 17, 18, 19, 20, 21, 22, 23], "kicked_atoms": [49, 62], "direction_of_the_kick": [0, 0, 1], "moves_of_over_0.2_Å_by_the_end_of_the_trial_at_12.82_eV": {"Ru 49": [0.39, 0.77, 4.98], "O 61": [-0.1, -0.16, 0.08], "O 62": [-0.45, -1.86, 2.32]}}, "run_times": ["r²SCAN relaxation in VASP (64 atoms): 1,491 s on 32 vCPUs (Intel Xeon).", "single point in VASP (r²SCAN), 9 runs (62 to 64 atoms): 611 to 1,594 s each on 32 vCPUs (AMD EPYC).", "single points of a free atom or molecule in VASP, in several spin states (r²SCAN), 6 runs (1 to 2 atoms): 176 to 631 s each on 16 vCPUs (AMD EPYC, Intel Xeon).", "a leg of a r²SCAN trajectory in VASP, 25 runs (64 atoms): 2,078 to 9,736 s each on 32 vCPUs (AMD EPYC, Intel Xeon).", "single points in VASP (r²SCAN, r²SCAN+rVV10, PBEsol, RPBE), 2 runs (62 to 64 atoms): 431 to 701 s each on 32 vCPUs (AMD EPYC, Intel Xeon).", "single points of a free atom or molecule in VASP, in several spin states (r²SCAN, r²SCAN+rVV10, PBEsol, RPBE) (2 atoms): 375 s on 16 vCPUs (AMD EPYC).", "r²SCAN single point in VASP, with Bader's charges by critic2 (64 atoms): 227 s on 32 vCPUs (Intel Xeon)."]}